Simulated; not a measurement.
{"formula": "LuInI6", "space_group": "C2", "property": "refractive index and optical absorption", "method": {"name": "r²SCAN with spin–orbit coupling, by independent particles, with the shift that would give HSE06's gap without the coupling, and without excitons, local fields or phonons", "program": "dft", "known_error": "In our tests it missed 15 measured gaps of compounds of Tl, Pb or Bi by 0.4 eV on average, mostly too low, and eight refractive indices were 4% too high."}, "notes": ["Each transition is smeared by 0.1 eV, which limits how well an onset is placed.", "Local fields would lower the index and the absorption most for light polarised perpendicular to its layers. In our tests on four layered semiconductors, that index less the one within the layers was 0.2 to 0.6 too high, so a large birefringence may be half the real one, and a small one many times too small or of the wrong sign.", "The onsets share the error of HSE06's gap. In our tests on 31 oxides and halides of Zn, Cd, Ga, In, Ge, Sn or Sb, HSE06's gap was nearly always narrower than the measured one, by 0.55 eV on average.", "The remaining notes are on the crystal's structure and ground state.", "The gap of a halide in r²SCAN+rVV10 is typically 25 to 35% too narrow, by our tests.", "With spin–orbit coupling a gap in r²SCAN+rVV10 is usually too narrow, so it needn't be nearer the real one than the gap without."], "values": {"refractive_index_at_long_wavelengths": 2.22, "electronic_permittivity": 4.93, "refractive_index_at_589_nm": 2.44, "refractive_index_at_589_nm_by_polarisation": {"nearly perpendicular to the ab plane": 2.34, "at 3° from a": 2.49, "along b": 2.5}, "birefringence_at_long_wavelengths": 0.068, "birefringence_at_589_nm": 0.155, "abbe_number": null, "onset_of_direct_absorption_at_1_per_μm_eV": 2.28, "onset_above_band_gap_eV": 0.14, "onset_of_direct_absorption_at_10_per_μm_eV": 2.81, "direct_absorption_at_589_nm_per_μm": 0, "efficiency_of_an_ideal_solar_cell_0.5_μm_thick_by_direct_absorption_percent": 15.3}, "structure": {"cell": {"a": 7.319, "b": 12.677, "c": 7.326, "beta": 109.08}, "sites": [["Lu", "2a", 0, 0, 0], ["In", "2a", 0, 0.333, 0], ["I", "4c", 0.2364, 0.1682, 0.2499], ["I", "4c", 0.245, 0.3368, 0.7545], ["I", "4c", 0.2495, 0.4938, 0.2471]], "relaxed_in": "r²SCAN+rVV10", "starting_structure": "a guess, made by putting other elements into another crystal's structure, and relaxing or resizing it with learned potentials"}, "ground_state": {"method": "r²SCAN+rVV10", "program": "dft", "energy_above_hull_meV_per_atom": 12, "magnetic_order": "none"}, "notes_on_the_results": {"notes": ["Every transition is moved up by 0.53 eV, which without the coupling would make the least direct gap 2.55 eV, as in HSE06. The coupling narrows r²SCAN's least direct gap by 0.27 eV, to 1.75 eV, which the shift makes 2.27 eV. It narrows r²SCAN's band gap by 0.26 eV, and the same change turns the 2.40 eV in HSE06 into 2.15 eV.", "The polarisations' onsets lie close together: their spread, from where one reaches 1 per μm to where all do, is 0.05 eV.", "Up to 9 eV, the mean ε₂, smoothed by 0.1 eV, has peaks of 2.7 at 3.3 eV and 7.7 at 6.8 eV.", "The mean index rises by 0.2064 from 656 to 486 nm, for an Abbe number of 7.0, which doesn't count, since the crystal absorbs at or near those wavelengths.", "Sunlight (AM1.5G) offers 11.6 mA/cm² above the band gap of 2.15 eV, of which a film 500 nm thick on a mirror, with no reflection at its front, absorbs 9.1 by direct transitions. With only the radiative loss of a perfect absorber with that gap, a film's efficiency would be 15.3%.", "Without the coupling, by the same functional and shift, absorption would reach 1 per μm at 2.56 eV, which is 0.16 eV above its band gap of 2.40 eV; the index at 589 nm would be 2.37; a film's efficiency would be 10.4%."]}, "run_times": {"this_property": ["r²SCAN single point, 2 runs (8 atoms): 16 s (30 k-points) and 38 s (5×5×5 k-mesh) on 4 vCPUs (Intel Xeon).", "r²SCAN single point with band energies, 3 runs (8 atoms, 30 k-points): from 27 s (bands at 17 k-points) to 49 s (bands at 80 k-points) on 4 vCPUs (Intel Xeon), summing to 1.8 min.", "HSE06 single point with band energies (8 atoms, 30 k-points, bands at 7 k-points): 29 s on 16 vCPUs (Intel Xeon).", "r²SCAN+SOC single point with band energies (8 atoms, 30 k-points, with a search for the band edges over many further k-points): 41 s on 16 vCPUs (Intel Xeon).", "r²SCAN+SOC single point with independent-particle optics (8 atoms, 36 k-points, 972-point k-mesh for the optics, 258 bands): 18 min on 16 vCPUs (Intel Xeon).", "r²SCAN single point with independent-particle optics (8 atoms, 36 k-points, 972-point k-mesh for the optics, 129 bands): 1.8 min on 16 vCPUs (Intel Xeon).", "r²SCAN single point with independent-particle optics (8 atoms, 60 k-points, 30-point k-mesh for the optics, 129 bands, k·p interpolation between the k-points): 2.5 min on 4 vCPUs (Intel Xeon).", "Together these used 5.8 vCPU-hours."]}}